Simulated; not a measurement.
{"formula": "SrLaAsO", "space_group": "Pmc2_1", "property": "refractive index and optical absorption", "method": {"name": "r²SCAN+rVV10 by independent particles, moved to HSE06's gap, without excitons, local fields, phonons or spin–orbit coupling", "program": "dft", "known_error": "In our tests on 54 crystals with direct gaps over 1.2 eV, it missed the refractive index measured below the gap by 3% on average, while Abbe numbers were about a quarter too high, and absorption near the edge was often only half the measured."}, "notes": ["r²SCAN+rVV10 misplaces the f levels of La, so the transitions from or to them are unreliable."], "caution": "Some of these results are doubtful; see the notes after them.", "values": {"refractive_index_at_long_wavelengths": 2.69, "electronic_permittivity": 7.25, "refractive_index_at_589_nm": 2.94, "refractive_index_at_589_nm_by_polarisation": {"along a": 2.86, "along b": 2.73, "along c": 3.22}, "birefringence_at_long_wavelengths": 0.3, "birefringence_at_589_nm": 0.483, "abbe_number": null, "onset_of_direct_absorption_at_1_per_μm_eV": 1.02, "onset_above_band_gap_eV": 0.15, "onset_of_direct_absorption_at_10_per_μm_eV": 2.48, "direct_absorption_at_589_nm_per_μm": 5.9, "efficiency_of_an_ideal_solar_cell_0.5_μm_thick_by_direct_absorption_percent": 25.1}, "structure": {"cell": {"a": 4.456, "b": 6.884, "c": 7.125}, "sites": [["Sr", "2a", 0, 0.1391, 0], ["La", "2b", 0.5, 0.4648, 0.3168], ["As", "2a", 0, 0.3039, 0.5759], ["O", "2b", 0.5, 0.2786, 0.0458]], "relaxed_in": "r²SCAN+rVV10", "starting_structure": "a calculated one from the Open Quantum Materials Database"}, "ground_state": {"method": "r²SCAN+rVV10", "program": "dft", "energy_above_hull_meV_per_atom": 134, "magnetic_order": "none"}, "notes_on_the_results": {"notes": ["Every transition is moved up by 0.20 eV, which makes the least direct gap 0.87 eV, as in HSE06. That is also its band gap.", "The transition across r²SCAN+rVV10's least direct gap, at Γ, is weak: its Kane energy 2|p|²/m is 0.57 eV, as a mean over polarisations (1.7 along a, 0.00 along b and 0.00 along c). The first transition at that point whose mean Kane energy is 1 eV or more lies 0.63 eV higher.", "Some polarisation reaches 1 per μm at 0.89 eV, and at 1.62 eV all of them do, a spread of 0.73 eV. By axis, it is first reached at 0.89 eV along a, 1.62 eV along b and 1.52 eV along c.", "Up to 8 eV, the mean ε₂, smoothed by 0.1 eV, has a peak of 9.1 at 3.4 eV.", "Light of 589 nm lies above the direct gap, so the index there is the real part of a complex one, which we haven't tested and which can change fast with the wavelength. The mean index rises by 0.4613 from 656 to 486 nm, for an Abbe number of 4.2, which doesn't count, since the crystal absorbs at or near those wavelengths.", "Sunlight (AM1.5G) offers 52.1 mA/cm² above the band gap of 0.87 eV, of which a film 500 nm thick on a mirror, with no reflection at its front, absorbs 47.1. With only the radiative loss of a perfect absorber with that gap, a film's efficiency would be 25.1%.", "The onsets share the error of HSE06's gap. In our tests on 27 semiconductors to which it gave under 1 eV, HSE06 missed the measured gap by 0.2 eV on average.", "The remaining notes are on the crystal's structure and ground state.", "At its size, the gap in r²SCAN+rVV10 is typically 20 to 40% too narrow, by our tests, and can be under half the real one."]}, "run_times": {"this_property": ["HSE06 single point with band energies (8 atoms, 64 k-points, bands at 1 k-point): 22 s on 16 vCPUs (AMD EPYC).", "r²SCAN+rVV10 single point with independent-particle optics (8 atoms, 144 k-points, 72-point k-mesh for the optics, 116 bands, k·p interpolation between the k-points): 71 s on 4 vCPUs (AMD EPYC).", "r²SCAN+rVV10 single point with independent-particle optics (8 atoms, 144 k-points, 1 k-point for the optics, 47 empty bands): 43 s on 4 vCPUs (AMD EPYC).", "Together these used 13 vCPU-minutes."]}}